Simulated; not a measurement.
{"material": "amorphous In₅₉Zn₄₁ oxide", "family": "amorphous oxide semiconductors", "design": {"base": "Zn", "second": "In", "second_percent": 59, "third": null, "third_percent": 0, "fourth": null, "fourth_percent": 0}, "nominal_atomic_percent": {"In": 25.71, "O": 56.43, "Zn": 17.86}, "method": "One cell of this glass, which learned potentials quenched from the melt and DFT then relaxed. One cell's values scatter about the glass's. Springs kept the hot anions from pairing. So fast a quench leaves more disorder than a real glass has, and the composition may really crystallise or unmix. VASP then calculated the cells in r²SCAN+rVV10 at one k-point, without spin. A cell counts as relaxed if no force is over 0.15 eV/Å. A learned potential proposes how the ions follow a strain or a field, and directions in which it slides are pinned. That can leave one cell's modulus a fifth too high. The moduli are Voigt's averages, an upper bound. Neighbours are counted within 1.32 times the cation's usual distance to its three nearest anions, and their means are over the cations. The mean bond length averages each kind of bond's median. The formation energy is from the elements' crystals and molecules, whose runs had their own cutoff and k-meshes, with no correction. The electrons' responses are plain r²SCAN's. ε∞ is from our DFT code, by perturbation theory on a 3×3×3 mesh, with the cells as VASP had relaxed them. The ions' part of κ is VASP's, with Born charges from a finite field at one k-point. The spectrum is VASP's, of independent electrons on a 3×3×3 mesh, with the empty bands raised by HSE06's shift. Tauc's line is fitted where α is 30,000 to 200,000 per cm, and no gap is given where it ends well below the cells' lowest transitions. The index is at 633 nm, from our DFT code's ε∞, with that spectrum's dispersion.", "check_against_measurements": {"summary": "Against measurements on dense films and bulk glasses of oxides and oxynitrides, this method's mean error, and its root-mean-square error in a change, were: density 1% low and 5% (45 cases); Young's modulus 18% low and 21% (29 cases); index 1% high and 3% (34 cases); dielectric constant κ 3% low and 37% (76 cases); Tauc gap 13% low and 23% (31 cases, and 1 with no value). Over amorphous materials of all sorts, they were 1% high and 2% for 50 bond lengths, and 1% high and 13% for 53 coordination numbers. No formation energy or thermal conductivity was compared. Those cases had ε∞ from VASP's finite field at one k-point, so the index and κ with our DFT code's ε∞ haven't been compared with measurements.", "properties": {"density": {"bar": "met", "least_change_taken_as_resolved": "12%"}, "Young's modulus": {"bar": "missed, with an error in a change of 21% (23% among films), against a bar of 11% and 64% for predicting no change", "least_change_taken_as_resolved": "26%"}, "refractive index": {"bar": "missed, with an error in a change of 4.1% among films, against a bar of 3.5% and 19% for predicting no change", "least_change_taken_as_resolved": "7%"}, "dielectric constant κ": {"bar": "missed, with an error in a change of 37% (45% among films), against a bar of 15% and 90% for predicting no change", "least_change_taken_as_resolved": "57%"}, "mean bond length": {"bar": "missed, with an error in a change of 2.7% among films, against a bar of 2% and 22% for predicting no change", "least_change_taken_as_resolved": "4%"}, "mean coordination number": {"bar": "missed, with an error in a change of 13% (15% among films), against a bar of 10% and 69% for predicting no change", "least_change_taken_as_resolved": "17%"}}}, "atoms_in_the_cell": {"In": 26, "O": 57, "Zn": 18}, "density_g_per_cm3": 6.472, "youngs_modulus_gpa": 103.357, "mean_coordination": 5.045, "mean_bond_length_angstrom": 2.1, "formation_energy_ev_per_atom": -1.675, "static_dielectric_constant": 16.65, "refractive_index": 2.235, "bulk_modulus_gpa": 88.482, "shear_modulus_gpa": 39.591, "electronic_dielectric_constant": 4.577, "hse06_gap_between_levels_at_gamma_ev": 1.965, "failures": [], "structure_from_the_learned_potential": {"cubic_cell_side_angstrom": 10.941, "positions_angstrom": {"In": [[0.258, 1.403, 7.263], [10.535, 7.789, 3.551], [0.14, 5.296, 6.241], [4.887, 6.69, 10.649], [8.569, 3.556, 7.497], [4.956, 8.404, 7.742], [4.483, 3.059, 0.481], [10.673, 5.205, 9.56], [3.987, 0.683, 6.723], [10.49, 2.426, 10.855], [1.994, 8.965, 6.739], [3.079, 3.532, 5.741], [2.484, 8.286, 2.086], [1.935, 5.239, 1.48], [5.095, 10.6, 1.59], [7.847, 7.505, 5.296], [7.777, 6.659, 8.41], [7.634, 4.396, 10.684], [7.748, 2.126, 1.956], [7.107, 7.411, 2.246], [2.908, 0.2, 9.964], [7.08, 9.49, 10.517], [1.453, 10.731, 3.993], [5.303, 5.098, 2.914], [4.527, 8.952, 4.553], [7.131, 0.346, 6.955]], "O": [[5.574, 9.965, 6.457], [9.299, 9.524, 10.635], [4.097, 4.616, 7.286], [6.155, 3.127, 2.874], [6.97, 4.572, 8.616], [9.439, 3.462, 9.399], [3.703, 7.732, 6.092], [1.195, 7.072, 7.224], [0.672, 9.452, 2.465], [0.781, 8.817, 5.016], [9.567, 5.68, 7.696], [5.89, 8.568, 1.025], [6.27, 7.846, 9.36], [0.82, 4.155, 0.17], [3.649, 2.13, 9.655], [0.112, 10.104, 7.653], [8.822, 8.422, 7.576], [3.586, 7.35, 8.977], [7.401, 0.908, 4.929], [8.985, 9.116, 4.571], [1.835, 9.684, 0.021], [8.941, 1.363, 7.259], [7.298, 3.882, 5.779], [8.953, 3.516, 1.06], [0.85, 1.487, 9.406], [9.148, 2.871, 3.607], [4.331, 1.988, 4.945], [10.372, 3.281, 6.331], [10.793, 0.596, 5.236], [3.607, 9.884, 2.855], [9.637, 6.226, 4.856], [6.496, 8.697, 3.93], [2.941, 6.908, 0.566], [7.527, 10.811, 8.992], [7.133, 0.115, 1.991], [2.313, 2.021, 7.018], [3.902, 1.342, 1.47], [7.123, 5.991, 3.81], [6.272, 5.748, 1.077], [1.632, 1.825, 3.477], [6.466, 6.907, 6.725], [4.008, 7.168, 3.262], [4.526, 4.849, 4.779], [6.505, 2.54, 10.927], [5.641, 1.75, 7.704], [1.153, 6.691, 2.669], [2.98, 10.347, 5.39], [1.322, 4.609, 8.271], [4.472, 4.688, 10.137], [3.266, 10.086, 8.127], [9.117, 7.681, 2.004], [3.523, 4.077, 2.126], [10.312, 1.051, 1.428], [5.103, 10.644, 10.407], [0.247, 7.266, 9.913], [1.783, 4.977, 5.066], [8.706, 6.199, 10.284]], "Zn": [[9.397, 10.1, 8.74], [8.494, 4.628, 4.225], [5.775, 5.148, 6.222], [2.76, 5.898, 7.978], [10.818, 2.185, 2.988], [7.631, 10.304, 3.74], [2.129, 3.016, 8.899], [2.044, 7.979, 10.022], [10.911, 10.238, 0.816], [10.179, 9.773, 5.901], [6.057, 1.202, 9.579], [5.156, 3.661, 8.573], [10.534, 7.701, 8.039], [9.719, 7.65, 0.216], [3.096, 6.32, 4.734], [6.216, 2.533, 4.74], [9.231, 1.805, 5.229], [3.482, 2.177, 3.136]]}}, "structure_relaxed_by_dft": {"cubic_cell_side_angstrom": 10.919, "positions_angstrom": {"In": [[0.268, 1.399, 7.258], [10.506, 7.795, 3.551], [0.141, 5.299, 6.238], [4.881, 6.691, 10.636], [8.552, 3.536, 7.485], [4.96, 8.393, 7.739], [4.465, 3.053, 0.46], [10.656, 5.203, 9.534], [3.99, 0.681, 6.722], [10.494, 2.426, 10.845], [1.999, 8.94, 6.74], [3.039, 3.503, 5.691], [2.458, 8.293, 2.063], [1.935, 5.231, 1.486], [5.055, 10.573, 1.57], [7.833, 7.508, 5.309], [7.759, 6.647, 8.388], [7.608, 4.391, 10.669], [7.754, 2.109, 1.941], [7.066, 7.399, 2.26], [2.88, 0.211, 9.953], [7.068, 9.479, 10.525], [1.463, 10.727, 3.996], [5.304, 5.052, 2.907], [4.509, 8.932, 4.543], [7.138, 0.321, 6.932]], "O": [[5.575, 9.938, 6.441], [9.282, 9.513, 10.618], [4.063, 4.572, 7.256], [6.124, 3.071, 2.847], [6.959, 4.56, 8.598], [9.441, 3.436, 9.373], [3.704, 7.71, 6.096], [1.187, 7.057, 7.224], [0.658, 9.462, 2.482], [0.785, 8.796, 5.02], [9.536, 5.673, 7.681], [5.834, 8.535, 1.026], [6.279, 7.836, 9.352], [0.84, 4.142, 0.154], [3.675, 2.124, 9.6], [0.126, 10.055, 7.67], [8.776, 8.426, 7.493], [3.59, 7.341, 8.959], [7.403, 0.895, 4.906], [8.97, 9.109, 4.552], [1.843, 9.653, 0.049], [8.946, 1.332, 7.264], [7.289, 3.862, 5.774], [8.945, 3.517, 1.05], [0.882, 1.465, 9.406], [9.13, 2.875, 3.593], [4.328, 1.962, 4.937], [10.357, 3.275, 6.319], [10.78, 0.592, 5.241], [3.578, 9.895, 2.863], [9.615, 6.224, 4.856], [6.478, 8.691, 3.93], [2.944, 6.892, 0.57], [7.505, 10.78, 8.976], [7.115, 0.098, 1.936], [2.305, 2.009, 6.999], [3.84, 1.325, 1.416], [7.099, 5.972, 3.819], [6.263, 5.724, 1.085], [1.651, 1.864, 3.528], [6.435, 6.892, 6.719], [3.973, 7.172, 3.256], [4.506, 4.819, 4.758], [6.49, 2.527, 10.905], [5.658, 1.74, 7.665], [1.09, 6.704, 2.593], [2.974, 10.329, 5.396], [1.313, 4.598, 8.239], [4.467, 4.694, 10.111], [3.263, 10.069, 8.124], [9.072, 7.696, 2.012], [3.52, 4.058, 2.113], [10.292, 1.058, 1.446], [5.077, 10.601, 10.37], [0.238, 7.262, 9.891], [1.757, 4.97, 5.024], [8.689, 6.186, 10.266]], "Zn": [[9.377, 10.12, 8.731], [8.498, 4.627, 4.226], [5.753, 5.131, 6.205], [2.769, 5.882, 7.967], [10.82, 2.208, 3.002], [7.632, 10.283, 3.696], [2.148, 3.022, 8.866], [2.043, 7.959, 9.993], [10.877, 10.212, 0.824], [10.149, 9.747, 5.906], [6.029, 1.193, 9.554], [5.148, 3.644, 8.544], [10.506, 7.746, 8.029], [9.706, 7.625, 0.239], [3.101, 6.305, 4.75], [6.21, 2.515, 4.734], [9.219, 1.805, 5.214], [3.507, 2.155, 3.111]]}}, "run_times": ["melt and quench on the learned potential PET-MAD-S 1.6, 6 runs (101 atoms): 1,981 to 3,466 s each on 16 vCPUs (AMD EPYC, Intel Xeon).", "r²SCAN response to a field in our DFT code, 4 runs (101 atoms): 31 to 36 s each on one H100."]}